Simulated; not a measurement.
{"formula": "Ta4N5", "space_group": "I4/m", "property": "dilute substitutional solute", "of": {"solute": "Pt"}, "method": {"name": "r²SCAN supercell, relaxed in a fixed cell and corrected for its strain", "program": "dft", "known_error": "In pure non-magnetic metals, plain r²SCAN missed 22 measured heats of solution by 0.13 eV on average and up to 0.5, 32 changes of volume by 0.6 Å³ and up to 3.8, with transition metals' the worst, and 18 bindings with a vacancy by 0.07 eV and up to 0.2, and all three heats at saturation were 0.3 to 0.7 eV too high; no compound was checked."}, "notes": ["One atom of Pt took the place of one of N or Ta in a supercell of 72 atoms that repeats every 9.7 Å, and the atoms were relaxed in the fixed cell. Each of three unlike sites was calculated.", "An element's sites are numbered in the order in which the structure lists them.", "The values leave out spin–orbit coupling."], "values": {"replaces": "N", "site": ["N", "8h", 0.1915, 0.5916, 0], "heat_of_solution_from_its_element_eV": 2.96, "chemical_potential_of_the_replaced_atom_for_that_heat_from_its_element_eV": -1.02, "heat_of_solution_at_saturation_eV": 3.42, "change_of_volume_Å3_per_solute_atom": 7.9}, "structure": {"cell": {"a": 6.862, "c": 4.267}, "sites": [["Ta", "8h", 0.1055, 0.2832, 0], ["N", "2a", 0, 0, 0], ["N", "8h", 0.1915, 0.5916, 0]], "relaxed_in": "r²SCAN", "starting_structure": "a calculated one from the Materials Project"}, "ground_state": {"method": "r²SCAN", "program": "dft", "energy_above_hull_meV_per_atom": 52, "magnetic_order": "none"}, "notes_on_the_results": {"notes": ["Its heat of solution on N2 is 2.96 eV, counted from fcc Pt (space group Fm-3m). By these energies the host lies above a mixture of other phases, and so can't grow in equilibrium. The conditions that those would set stand in for its growth, with a chemical potential, counted from the element at 0 K, of −1.02 eV for N. Those conditions are richer in its gas than 1 bar at 1000 K, so that limit isn't kept here. The heat would be 3.49 eV on Ta and 3.52 eV on N1. At saturation the heat on N2 is 3.42 eV, with chemical potentials, counted from the elements at 0 K, of −0.46 eV for Pt and −1.02 eV for N, in equilibrium with solid TaN from the Materials Project, solid Ta₃N₅ from the Materials Project and solid TaPt₃ from the Materials Project. The higher the heat at saturation, the less dissolves. The host lies 52 meV per atom above its competing phases of other formulas, and is taken as level with them for the chemical potentials, which is a convention: setting them by the host and some of those phases could move a heat by many times that much.", "With the Pt on N2, relaxing moves the nearest atoms: 5 Ta by between 0.07 Å inwards and 0.13 Å outwards. The Pt ends 1.20 Å off the site, and as nearest neighbours has 4 N at 2.45 to 2.52 Å and 4 Ta at 2.56 to 2.60 Å. By the cell's stress and the host's bulk modulus, each atom of Pt would swell the crystal by 7.9 Å³, or 71% of a mean atom's volume. For the fixed cell's strain, 0.05 eV has been taken off its energy there. For a large misfit, larger cells changed the heats by up to 0.2 eV in our three tests, and may change them by more. The Pt has next to no moment.", "On Ta the Pt would change the volume by +7.2 Å³, ends 0.87 Å off the site, and has 2 N at 1.95 to 1.99 Å. On N1 it would change the volume by +10.7 Å³, ends 1.01 Å off the site, and has 4 N at 2.54 Å and 4 Ta at 2.58 Å.", "No site between the atoms was calculated. Each cell was relaxed again after the Pt had been pushed 0.3 Å off its place, so that no symmetry could hold it. That lowered the cell's energy by 0.25 eV for the lone Pt on Ta and 1.99 eV for the lone Pt on N1, and the results above are for those forms. A lower form may still have been missed. Zero-point motion and the entropy of vibrations are left out."]}, "run_times": {"this_property": ["Choice of a supercell: 4 s on 16 vCPUs (AMD EPYC).", "r²SCAN single point (9 atoms, 1,600 k-points): 30 s on 16 vCPUs (AMD EPYC).", "r²SCAN single point, 12 runs: from 19 s (9 atoms, 1,600 k-points) to 4.6 min (72 atoms, 200 k-points) on 16 vCPUs, summing to 24 min.", "r²SCAN relaxation in a fixed cell, 11 runs (72 atoms, 3×3×3 k-mesh): from 23 s (5 steps) to 2.7 min (12 steps) on 16 vCPUs (AMD EPYC), summing to 15 min.", "Together these used 10 vCPU-hours.", "Its runs, timed or not, include those on the perfect crystal, but not any shared ones behind its elements' energies and its competing phases."]}}